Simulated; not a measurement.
{"formula": "TiNi15Zn4", "space_group": "P4/mmm", "property": "electric field gradients and quadrupole couplings", "method": {"name": "r²SCAN", "program": "our DFT code", "known_error": "In our tests on 74 crystals, none a known magnet or with a U, 83 quadrupole couplings lay typically 10% from the measured ones, but small ones can be far off, and in four salts with nearly degenerate d orbitals Fe's Mössbauer splittings were mostly 1.6 to 3 times too large."}, "notes": ["The gradients are for atoms at rest. Vzz is the tensor's principal value of largest size. A coupling is the size of eQVzz/h, for the isotope's tabulated quadrupole moment Q (Stone, IAEA, INDC(NDS)-0833, 2021). A site's number counts its element's sites in the structure's order.", "The gradients are those of the magnetic state, whose order, uneven filling of the orbitals or slight distortion can give a site a gradient or an asymmetry that the structure's symmetry forbids. Where it makes a site's atoms differ, the largest is given. An NQR line leaves out the hyperfine field of that order, which would split it.", "The remaining notes are on the crystal's structure and ground state.", "r²SCAN can give a metal moments that are too large, or that the real one lacks, and can choose the wrong order."], "caution": "Some of these results are doubtful; see the notes after them.", "structure": {"cell": {"a": 3.545, "c": 17.652}, "sites": [["Ti", "1a", 0, 0, 0], ["Ni", "1c", 0.5, 0.5, 0], ["Ni", "2e", 0, 0.5, 0.5], ["Ni", "2h", 0.5, 0.5, 0.201], ["Ni", "2h", 0.5, 0.5, 0.4006], ["Ni", "4i", 0, 0.5, 0.1014], ["Ni", "4i", 0, 0.5, 0.3008], ["Zn", "2g", 0, 0, 0.2019], ["Zn", "2g", 0, 0, 0.4004]], "relaxed_in": "r²SCAN", "starting_structure": "a calculated one from the Alexandria database"}, "values": {"sites": {"Ti": {"Vzz_1e21_V_per_m2": 0.07, "asymmetry": 0.0, "isotope": "49Ti", "quadrupole_coupling_size_MHz": 0.389, "highest_NQR_line_MHz": 0.083}, "Ni1": {"Vzz_1e21_V_per_m2": -4.01, "asymmetry": 0.0, "isotope": "61Ni", "quadrupole_coupling_size_MHz": 15.7, "highest_NQR_line_MHz": 7.85}, "Ni2": {"Vzz_1e21_V_per_m2": -0.7, "asymmetry": 0.22, "isotope": "61Ni", "quadrupole_coupling_size_MHz": 2.73, "highest_NQR_line_MHz": 1.38}, "Ni3": {"Vzz_1e21_V_per_m2": 0.59, "asymmetry": 0.0, "isotope": "61Ni", "quadrupole_coupling_size_MHz": 2.32, "highest_NQR_line_MHz": 1.16}, "Ni4": {"Vzz_1e21_V_per_m2": -0.56, "asymmetry": 0.0, "isotope": "61Ni", "quadrupole_coupling_size_MHz": 2.19, "highest_NQR_line_MHz": 1.09}, "Ni5": {"Vzz_1e21_V_per_m2": -1.15, "asymmetry": 0.27, "isotope": "61Ni", "quadrupole_coupling_size_MHz": 4.5, "highest_NQR_line_MHz": 2.27}, "Ni6": {"Vzz_1e21_V_per_m2": -0.25, "asymmetry": 0.42, "isotope": "61Ni", "quadrupole_coupling_size_MHz": 0.983, "highest_NQR_line_MHz": 0.505}, "Zn1": {"Vzz_1e21_V_per_m2": 0.15, "asymmetry": 0.0, "Vzz_axis": "along c", "isotope": "67Zn", "quadrupole_coupling_size_MHz": 0.451, "highest_NQR_line_MHz": 0.135}, "Zn2": {"Vzz_1e21_V_per_m2": 0.08, "asymmetry": 0.0, "Vzz_axis": "along c", "isotope": "67Zn", "quadrupole_coupling_size_MHz": 0.223, "highest_NQR_line_MHz": 0.067}}}, "ground_state": {"method": "r²SCAN", "program": "our DFT code", "energy_above_hull_meV_per_atom": 13, "magnetic_order": "ferromagnetic", "kind_of_order_is_decided_in_this_method": false}, "notes_on_the_results": {"notes": ["The gradient at Ni1, Ni2, Ni3, Ni4, Ni5 and Ni6 is less sure than the known error says. In our repeats of gradients over 0.3 × 10²¹ V/m² that passed our other checks, our DFT code's and VASP's sizes differed by over a quarter at 17 of 48 sites of Ni and 12 of 44 of Ir, against 4% of all others.", "At Ti, Ni1, Ni2, Ni3, Ni4, Ni5 and Ni6, a coarser mesh of k-points may change the gradient by up to a quarter, or by 0.04 × 10²¹ V/m² where it is small.", "The remaining notes are on the crystal's structure and ground state.", "The magnetic order is undecided, since the lowest states are too close to rank with confidence."]}, "run_times": {"this_property": ["Our DFT code, r²SCAN single point with electric field gradients, 2 runs (20 atoms, spin-polarised): 79 s (392 k-points) and 3.7 min (900 k-points) on 16 vCPUs (Intel Xeon)."]}}